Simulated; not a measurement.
{"formula": "KCdF3", "space_group": "Pnma", "property": "dielectric response", "method": {"name": "r²SCAN perturbation theory, at 0 K", "program": "dft", "known_error": "In our tests against measurements, in r²SCAN, electronic permittivities of main-group and closed-shell compounds were typically 4% too high (65 crystals), and static ones under 20 were 4% off (85, mostly measured at room temperature)."}, "notes": ["The indices and the reflectance, at normal incidence, hold well below the gap and above the vibrations, and the polarisability is by Clausius and Mossotti's relation. A single permittivity is a mean over directions, and the single index and the reflectance follow from the mean electronic permittivity. The principal indices are listed lowest first, and the birefringence is their spread.", "Tensors have x along a and y in the plane of a and b, and a Born tensor is that of the atom at its site's listed position, with a row for each direction of the field. An element's sites are numbered in the structure's order.", "The listed frequencies are harmonic, at Γ and transverse, with each degenerate set given once. Stability away from Γ wasn't calculated.", "The remaining notes are on the crystal's structure and ground state.", "The gap of a halide in r²SCAN is typically 25 to 35% too narrow, by our tests."], "structure": {"cell": {"a": 6.178, "b": 8.632, "c": 6.064}, "sites": [["K", "4c", 0.0436, 0.25, 0.4894], ["Cd", "4a", 0, 0, 0], ["F", "4c", 0.4753, 0.25, 0.5798], ["F", "8d", 0.2088, 0.5422, 0.707]], "relaxed_in": "r²SCAN", "starting_structure": "a measured one from the Crystallography Open Database"}, "values": {"static_permittivity": 8.23, "electronic_permittivity": 2.24, "ionic_permittivity": 5.99, "refractive_index": 1.5, "principal_refractive_indices": [1.497, 1.498, 1.498], "birefringence": 0.001, "reflectance_below_the_gap": 0.04, "electronic_polarisability_Å3_per_formula_unit": 5.66, "static_permittivity_tensor": [[7.64, 0, 0], [0, 9.67, 0], [0, 0, 7.38]], "electronic_permittivity_tensor": [[2.24, 0, 0], [0, 2.24, 0], [0, 0, 2.24]], "born_charges_e": [{"site": "K", "mean": 1.17, "tensor": [[1.17, 0, 0.04], [0, 1.16, 0], [0.04, 0, 1.18]]}, {"site": "Cd", "mean": 2.32, "tensor": [[2.33, -0.03, -0.05], [-0.05, 2.32, -0.06], [0.07, 0.1, 2.31]]}, {"site": "F1", "mean": -1.16, "tensor": [[-0.88, 0, -0.04], [0, -1.67, 0], [-0.01, 0, -0.94]]}, {"site": "F2", "mean": -1.16, "tensor": [[-1.31, 0.03, 0.38], [0.03, -0.91, -0.01], [0.38, 0, -1.28]]}], "infrared_active_frequencies_cm-1": [60, 83, 85, 97, 103, 119, 122, 126, 130, 132, 142, 154, 163, 169, 182, 199, 209, 212, 214, 224, 265, 386, 388, 393, 399], "permittivity_that_each_adds": [0.56, 0.04, 0.34, 0.83, 0.59, 0.34, 0.01, 0.1, 0.05, 0.41, 0.19, 0.21, 0.15, 0.81, 0.01, 0.0, 0.28, 0.43, 0.03, 0.0, 0.02, 0.01, 0.21, 0.18, 0.18], "other_optical_frequencies_cm-1": [51, 65, 79, 81, 91, 92, 94, 99, 102, 105, 117, 135, 136, 144, 148, 148, 173, 178, 184, 204, 208, 211, 212, 234, 299, 300, 302, 391, 395, 427, 453, 478], "highest_polar_longitudinal_frequency_cm-1": 461}, "measured": ["Measured: refractive index 1.46 (at 589 nm)."], "ground_state": {"method": "r²SCAN", "program": "dft", "energy_above_hull_meV_per_atom": 0, "magnetic_order": "none"}, "notes_on_the_results": {"notes": ["Of the 5.99 that the ions add to the mean permittivity, 0.83 comes from the vibration at 97 cm⁻¹ (kinetic energy 45% K, 29% F and 26% Cd), 0.81 from that at 169 cm⁻¹ (68% F and 24% Cd) and 0.59 from that at 103 cm⁻¹ (64% F and 31% K). The lowest vibration that adds 0.1 or more is at 60 cm⁻¹ (63% Cd and 34% F), and adds 0.56. The polar vibrations' mean frequency, weighted by what each adds and taken over inverse squares, is 111 cm⁻¹.", "The lowest optical vibration's kinetic energy is 52% Cd, 34% F and 14% K, and the highest one's 100% F.", "The structure's symmetry forbids piezoelectricity."]}, "run_times": {"this_property": ["r²SCAN DFPT Γ-point phonons, permittivity and Born charges with their ground state (20 atoms, 36 k-points, further k-points of its own for the field's response): 64 s on 16 vCPUs (AMD EPYC)."]}}